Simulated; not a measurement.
{"material": "amorphous SiO₂/largely crystalline HfO₂ with an oxide layer of Lu", "family": "dipole layers between amorphous silica and largely crystalline hafnia", "design": {"dopant": "Lu", "codopant": null, "share": 50}, "added_cations_1e14_per_cm2": {"Lu": 7.26}, "method": "Learned potentials made this structure. NEP89 quenched the two films, and PET-MAD relaxed them, and then, with every mass set to 25 u, melted the middle of the stack at 5000 K, held it at 3200 K for 4.5 ps, cooled it to 1400 K in 9 ps and then to 100 K, and relaxed it. r²SCAN at 500 eV (PAW, Γ point, dipole correction) then relaxed it for up to 12 steps, towards 0.12 eV/Å. Atoms tagged 0 stayed where the potentials put them, and those tagged 2 moved as one body. The undoped stacks' and crystalline oxides' values were calculated beforehand in the DFT code, with the same PAW files. A threshold shift is the vacuum step of a blank, which is the same stack with a layer of HfO₂, less this stack's.", "check_against_measurements": "This method missed its check: for six elements, differences between mean shifts were 0.32 V off, where 0.25 was allowed and predicting no change gives 0.44. That supports a large change's direction, and not its size. The other quantities are unchecked. No measured shift was compared for Lu.", "limits": "There is no silicon channel, gate metal or fixed charge, and the layer was put at the interface by hand. The potentials have no explicit long-range electrostatics. PET-MAD's energies favour large dipoles more than r²SCAN's do, so it probably exaggerates differences between layers. The slab's free faces can set its gap. The melt's height is fixed by an assumed volume for each oxide, which the added thickness mostly repeats.", "note": "This is one small glass. Its step scatters from glass to glass by 0.6 to 1.2 V, depending on the layer, so only the mean of many is a prediction. A state's shares are as the DFT code divides it among the atoms, and another division would give other shares.", "zero_of_the_shifts": "The blank only adds HfO₂ to HfO₂, which should shift nothing, yet its vacuum step lies 0.26 ± 0.05 V from that of the stack with no layer, for an unknown cause. So the zero of these shifts is unsure by about that much, and those from the blank were mostly more negative than the measured ones. This layer's mean shift is negative from the blank and positive from the stack with no layer, so the calculation doesn't show which way it moves a threshold.", "threshold_shift_of_all_cells_V": {"mean": -0.252, "standard_error": 0.076, "cells": 128, "mean_from_the_stack_with_no_layer": 0.013}, "r2SCAN": {"vacuum_step_hafnia_less_silica_eV": -1.922, "slab_gap_eV": 3.767, "highest_filled_state_shares": {"O": 0.93, "Si": 0.02, "Hf": 0.0, "Lu": 0.05}, "lowest_empty_state_shares": {"O": 0.4, "Si": 0.0, "Hf": 0.6, "Lu": 0.0}, "threshold_shift_V": 0.131, "largest_force_left_eV_per_angstrom": 0.854, "dopants": {"Lu": {"effective_coordination_number": 4.96, "oxygen_bond_angstrom": 2.192, "share_of_its_oxygens_on_Si": 0.48, "share_of_its_oxygens_on_Hf": 0.56}}, "Si_O_Si_bridges": 40, "oxygens_on_one_Si": 16, "O_O_bonds": 0}, "structure_from_the_learned_potentials": {"cell_angstrom": [10.5, 10.5, 29.0], "elements": "O O Si O Si O Si O O O O Si O Si O O Si O O O O O O Si O O O O Si O O O Si Si Si O O Si O O Si O Si O O Si Si O O Si O Si Si O Si Si O O O O O O O O O O O Si O O Si Si Hf O O Hf O Hf Hf O O O O O O Hf O Hf O O O O O Hf Hf O Hf Hf O O Hf Hf O O Hf Hf Hf O O Hf O Hf O O O O O O Hf Hf O O O Hf O Hf O O O O O O O O O O O O Hf O O O Hf Hf O O O Lu Lu O Lu Lu O O O O O Lu Lu Lu O Lu O O", "tags": "11100011000100101010111111001111011110100100110001010000101110011011010122222211221222221121222212211121121121211122221212121121112111112112112111111111111111111111", "positions_angstrom": [[6.777, 2.781, 10.337], [2.895, 5.247, 10.017], [1.484, 5.766, 10.589], [10.055, 2.446, 9.001], [4.059, 4.326, 6.051], [10.076, 6.903, 7.843], [3.647, 5.018, 15.36], [7.762, 1.421, 12.414], [9.13, 8.247, 5.964], [6.52, 6.773, 7.806], [8.006, 0.011, 5.896], [4.845, 9.633, 10.645], [5.602, 4.932, 5.985], [1.937, 6.441, 5.743], [1.202, 7.174, 9.786], [5.473, 0.71, 6.633], [6.457, 7.408, 13.927], [7.048, 4.171, 8.038], [7.096, 8.822, 14.413], [9.766, 10.467, 7.749], [9.02, 0.467, 10.278], [5.412, 8.404, 9.711], [3.665, 0.133, 10.085], [3.153, 1.529, 9.496], [5.328, 5.01, 9.645], [9.299, 6.711, 12.104], [3.003, 5.303, 5.205], [2.064, 6.485, 7.368], [9.257, 1.007, 11.823], [7.203, 6.344, 14.946], [1.768, 2.01, 10.181], [4.579, 4.306, 14.16], [3.913, 1.186, 6.477], [7.937, 6.641, 11.301], [6.767, 4.256, 9.664], [4.218, 8.943, 11.922], [3.475, 1.86, 14.374], [9.46, 9.825, 6.259], [7.716, 5.174, 10.592], [7.665, 1.368, 8.091], [1.809, 9.397, 6.0], [7.892, 7.66, 9.996], [6.841, 5.403, 6.982], [6.835, 9.361, 8.009], [6.698, 6.98, 12.363], [0.396, 2.871, 10.316], [6.793, 7.977, 8.865], [0.389, 10.054, 5.475], [3.007, 0.001, 5.768], [6.442, 1.69, 11.488], [3.948, 2.685, 5.759], [3.922, 4.403, 9.135], [1.074, 7.456, 8.204], [0.328, 6.162, 5.438], [9.141, 1.09, 8.765], [9.542, 6.713, 6.316], [0.524, 5.211, 16.223], [3.537, 4.511, 7.532], [6.031, 0.238, 10.928], [5.271, 2.293, 12.46], [0.503, 4.49, 10.36], [3.166, 1.264, 7.923], [1.465, 8.93, 7.563], [10.128, 2.386, 11.646], [4.874, 7.502, 14.305], [2.218, 7.992, 5.238], [2.719, 6.198, 14.833], [4.808, 2.67, 13.956], [8.254, 5.712, 6.203], [4.067, 2.863, 9.635], [6.946, 0.243, 7.139], [10.038, 4.023, 15.694], [9.896, 8.778, 23.358], [2.893, 2.281, 21.789], [8.142, 4.685, 23.784], [8.145, 0.871, 22.269], [9.891, 2.283, 21.786], [4.644, 0.871, 22.272], [4.405, 5.039, 18.445], [6.313, 4.102, 18.031], [2.893, 7.529, 21.772], [1.145, 9.923, 23.79], [7.092, 6.645, 17.882], [8.148, 9.927, 23.79], [9.895, 5.002, 21.97], [6.395, 8.78, 23.362], [6.393, 10.256, 21.98], [1.146, 6.117, 22.252], [4.681, 3.571, 19.875], [8.049, 3.604, 19.872], [4.641, 9.926, 23.795], [8.058, 1.122, 20.125], [9.9, 7.529, 21.77], [2.895, 3.534, 23.37], [6.394, 3.538, 23.366], [8.142, 2.241, 23.741], [3.002, 2.366, 19.693], [9.893, 3.535, 23.368], [9.896, 10.256, 21.974], [2.549, 4.118, 18.819], [4.738, 10.268, 18.244], [8.301, 5.092, 18.518], [4.646, 2.239, 23.746], [2.877, 6.574, 17.955], [6.512, 7.741, 19.572], [1.145, 0.87, 22.268], [9.758, 2.396, 19.727], [9.805, 6.523, 18.118], [1.144, 7.481, 23.728], [9.911, 7.843, 19.669], [1.145, 4.679, 23.786], [1.1, 5.433, 18.12], [2.968, 3.839, 16.222], [2.95, 9.158, 17.939], [6.395, 5.002, 21.964], [8.147, 7.487, 23.723], [6.39, 2.282, 21.785], [2.896, 4.999, 21.972], [2.866, 7.863, 19.608], [8.145, 6.12, 22.25], [9.588, 4.416, 14.215], [4.646, 4.684, 23.786], [8.167, 6.359, 20.171], [2.894, 8.778, 23.36], [1.166, 1.427, 20.056], [8.153, 10.392, 18.36], [1.14, 2.236, 23.743], [9.768, 9.077, 17.981], [9.926, 7.815, 14.998], [4.723, 10.008, 16.168], [6.396, 7.532, 21.771], [1.157, 8.963, 19.838], [1.163, 6.424, 20.038], [9.763, 1.199, 18.18], [4.684, 8.846, 19.77], [10.296, 4.069, 18.831], [4.648, 7.486, 23.723], [6.068, 2.398, 14.978], [6.372, 2.502, 19.585], [2.894, 10.254, 21.976], [6.457, 9.125, 18.032], [4.603, 1.052, 20.025], [4.645, 6.118, 22.251], [2.25, 1.934, 15.952], [1.382, 0.099, 16.063], [4.814, 5.525, 16.419], [4.745, 6.326, 19.933], [3.257, 7.451, 12.884], [3.388, 8.275, 15.859], [2.154, 8.675, 14.169], [8.256, 7.963, 16.245], [1.035, 10.389, 18.2], [6.376, 1.188, 18.029], [8.153, 8.93, 19.911], [1.641, 6.164, 12.147], [8.186, 10.215, 16.301], [9.963, 0.022, 12.842], [0.304, 9.641, 14.498], [0.002, 6.209, 13.695], [6.646, 4.44, 15.785], [0.41, 2.653, 15.785], [6.497, 0.201, 15.245], [2.971, 1.405, 17.87], [8.635, 4.119, 16.625]]}, "structure_after_r2SCAN": {"cell_angstrom": [10.5, 10.5, 29.0], "elements": "O O Si O Si O Si O O O O Si O Si O O Si O O O O O O Si O O O O Si O O O Si Si Si O O Si O O Si O Si O O Si Si O O Si O Si Si O Si Si O O O O O O O O O O O Si O O Si Si Hf O O Hf O Hf Hf O O O O O O Hf O Hf O O O O O Hf Hf O Hf Hf O O Hf Hf O O Hf Hf Hf O O Hf O Hf O O O O O O Hf Hf O O O Hf O Hf O O O O O O O O O O O O Hf O O O Hf Hf O O O Lu Lu O Lu Lu O O O O O Lu Lu Lu O Lu O O", "tags": "11100011000100101010111111001111011110100100110001010000101110011011010122222211221222221121222212211121121121211122221212121121112111112112112111111111111111111111", "positions_angstrom": [[6.969, 2.745, 10.31], [2.97, 5.296, 9.999], [1.535, 5.755, 10.557], [10.055, 2.446, 9.001], [4.059, 4.326, 6.051], [10.076, 6.903, 7.843], [3.994, 5.039, 15.21], [7.81, 1.284, 12.426], [9.13, 8.247, 5.964], [6.52, 6.773, 7.806], [8.006, 0.011, 5.896], [4.885, 9.625, 10.613], [5.602, 4.932, 5.985], [1.937, 6.441, 5.743], [1.217, 7.174, 9.789], [5.473, 0.71, 6.633], [6.661, 7.478, 13.718], [7.048, 4.171, 8.038], [7.399, 8.864, 14.15], [9.766, 10.467, 7.749], [9.071, 0.444, 10.275], [5.408, 8.368, 9.695], [3.71, 0.142, 10.084], [3.165, 1.525, 9.493], [5.381, 4.944, 9.684], [9.4, 6.672, 11.993], [3.003, 5.303, 5.205], [2.064, 6.485, 7.368], [9.348, 0.989, 11.8], [7.45, 6.401, 14.699], [1.778, 1.982, 10.195], [4.623, 4.316, 13.864], [3.913, 1.186, 6.477], [8.054, 6.636, 11.168], [6.833, 4.222, 9.655], [4.312, 8.964, 11.921], [3.81, 1.837, 14.296], [9.46, 9.825, 6.259], [7.822, 5.165, 10.498], [7.665, 1.368, 8.091], [1.809, 9.397, 6.0], [7.974, 7.687, 9.907], [6.841, 5.403, 6.982], [6.835, 9.361, 8.009], [6.79, 6.996, 12.175], [0.421, 2.864, 10.297], [6.793, 7.977, 8.865], [0.389, 10.054, 5.475], [3.007, 0.001, 5.768], [6.556, 1.624, 11.39], [3.948, 2.685, 5.759], [3.962, 4.391, 9.131], [1.074, 7.456, 8.204], [0.328, 6.162, 5.438], [9.141, 1.09, 8.765], [9.542, 6.713, 6.316], [0.784, 5.09, 15.806], [3.537, 4.511, 7.532], [6.126, 0.191, 10.804], [5.376, 2.266, 12.295], [0.571, 4.477, 10.309], [3.166, 1.264, 7.923], [1.465, 8.93, 7.563], [10.118, 2.424, 11.629], [5.122, 7.626, 14.156], [2.218, 7.992, 5.238], [3.109, 6.314, 14.884], [5.043, 2.735, 13.787], [8.254, 5.712, 6.203], [4.083, 2.851, 9.636], [6.946, 0.243, 7.139], [10.325, 3.845, 15.438], [10.581, 8.725, 23.067], [3.578, 2.228, 21.498], [8.826, 4.632, 23.494], [8.83, 0.817, 21.979], [10.576, 2.23, 21.496], [5.328, 0.817, 21.982], [5.07, 4.983, 18.232], [6.957, 4.07, 17.841], [3.578, 7.475, 21.482], [1.829, 9.869, 23.499], [7.696, 6.553, 17.606], [8.832, 9.874, 23.5], [10.58, 4.948, 21.679], [7.08, 8.726, 23.071], [7.078, 10.202, 21.69], [1.831, 6.063, 21.962], [5.349, 3.51, 19.652], [8.756, 3.562, 19.622], [5.326, 9.873, 23.505], [8.766, 1.069, 19.815], [10.584, 7.476, 21.479], [3.58, 3.481, 23.08], [7.079, 3.484, 23.075], [8.827, 2.188, 23.451], [3.667, 2.341, 19.414], [10.578, 3.482, 23.078], [10.581, 10.202, 21.683], [3.218, 4.084, 18.58], [5.455, 10.233, 17.946], [8.976, 5.034, 18.263], [5.331, 2.186, 23.455], [3.542, 6.479, 17.745], [7.186, 7.7, 19.3], [1.829, 0.816, 21.978], [10.447, 2.357, 19.436], [10.496, 6.435, 17.833], [1.829, 7.427, 23.438], [10.616, 7.76, 19.363], [1.83, 4.626, 23.495], [1.766, 5.32, 17.666], [3.128, 3.942, 16.061], [3.618, 9.146, 17.702], [7.079, 4.949, 21.674], [8.832, 7.433, 23.433], [7.074, 2.228, 21.495], [3.581, 4.946, 21.681], [3.542, 7.772, 19.326], [8.83, 6.066, 21.96], [9.466, 4.338, 14.165], [5.331, 4.63, 23.496], [8.845, 6.316, 19.886], [3.579, 8.724, 23.07], [1.831, 1.369, 19.81], [8.881, 10.354, 18.044], [1.825, 2.183, 23.452], [10.502, 9.068, 17.734], [10.194, 7.803, 14.847], [5.365, 10.141, 15.895], [7.081, 7.479, 21.481], [1.849, 8.887, 19.622], [1.826, 6.353, 19.745], [10.479, 1.182, 17.862], [5.391, 8.792, 19.459], [11.013, 3.986, 18.481], [5.333, 7.432, 23.433], [6.376, 2.535, 14.714], [7.054, 2.471, 19.297], [3.579, 10.2, 21.686], [7.156, 9.077, 17.704], [5.272, 1.006, 19.702], [5.33, 6.065, 21.96], [2.574, 1.941, 15.788], [2.006, 0.001, 15.863], [5.299, 5.203, 16.159], [5.42, 6.289, 19.705], [3.38, 7.373, 12.815], [3.738, 8.685, 15.547], [2.293, 8.686, 13.96], [8.464, 7.948, 15.96], [1.747, 10.348, 18.06], [7.083, 1.147, 17.752], [8.828, 8.881, 19.591], [1.71, 6.103, 12.13], [8.853, 10.21, 15.932], [10.075, 0.046, 12.835], [0.486, 9.707, 14.501], [0.068, 6.155, 13.612], [7.279, 4.39, 15.499], [0.717, 2.495, 15.319], [7.132, 0.337, 14.865], [3.484, 1.432, 17.597], [9.114, 3.803, 16.553]]}, "run_times": ["melt and quench of 2 cells with the learned potential PET-MAD, 64 runs (164 atoms): 2,737 to 4,659 s each on 4 vCPUs (AMD EPYC, Intel Xeon).", "r²SCAN relaxation, 128 runs (164 atoms): 130 to 1,307 s each on 16 vCPUs (AMD EPYC, Intel Xeon).", "HSE06 single point, 4 runs (164 atoms): 473 to 563 s each on 16 vCPUs (AMD EPYC)."]}